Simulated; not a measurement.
{"formula": "Zr2BiSb", "space_group": "P6_3/mmc", "property": "relaxed structure and formation energy", "method": {"name": "r²SCAN+rVV10", "program": "our DFT code"}, "notes": ["A learned potential took the relaxation's first steps, and DFT finished it. No distortion of lower symmetry was looked for, except any that an order of spins or orbitals brings, so the crystal may be unstable against one.", "The values with spin–orbit coupling rest on a further run, with no atom moved. All the others leave it out. In our tests on six compounds, our DFT code and VASP differed by 0.01 eV per atom on average in the coupling's effect on the formation energy.", "The hull is built from a list of measured and predicted phases of these elements, in the same method. Most of those were relaxed by a learned potential and then loosely by DFT, which in a few left the potential's cell as it was.", "In our tests the cohesive energies of 22 transition metals missed by 0.4 eV per atom on average, and a compound carries its elements' errors in proportion.", "Without spin–orbit coupling, which lowers free atoms of Tl, Pb, Bi and Po, the cohesive energy is too high.", "The states at the Fermi level are averaged over about 0.1 eV."], "values": {"formation_energy_eV_per_atom": -0.646, "energy_above_hull_meV_per_atom": 39, "cohesive_energy_eV_per_atom": 4.97, "band_gap_eV": 0.0, "states_at_fermi_level_per_eV_per_atom": 0.37, "unenhanced_sommerfeld_coefficient_mJ_per_K2_per_mol_of_atoms": 0.86, "density_g_per_cm3": 8.36, "volume_Å3_per_atom": 25.5, "magnetic_order": "none", "formation_energy_with_spin_orbit_eV_per_atom": -0.634, "band_gap_with_spin_orbit_eV": 0.0, "states_at_fermi_level_with_spin_orbit_per_eV_per_atom": 0.36, "dimensions_of_bonding": 3, "is_polar": false, "nearest_neighbours_Å": {"Zr–Sb": 2.86, "Zr–Bi": 3.04}, "neighbours": {"Zr": "3 Sb at 2.86 Å, 3 Bi at 3.04 Å and 1 Zr at 3.73 Å", "Bi": "6 Zr at 3.04 Å [trigonal prism]", "Sb": "6 Zr at 2.86 Å [octahedron, angles 87 to 93°]"}, "lowest_mixture_of_other_formulas": [{"formula": "Zr3Bi2Sb", "space_group": "Cmcm", "share_of_atoms": 0.75, "formation_energy_eV_per_atom": -0.634, "structure_is_from": "our own calculations"}, {"formula": "ZrSb", "space_group": "P2_13", "share_of_atoms": 0.25, "formation_energy_eV_per_atom": -0.836, "structure_is_from": "the Materials Project"}], "energy_above_that_mixture_meV_per_atom": 39}, "structure": {"cell": {"a": 4.147, "c": 13.692}, "sites": [["Zr", "4f", "1/3", "2/3", 0.6137], ["Bi", "2c", "1/3", "2/3", 0.25], ["Sb", "2a", 0, 0, 0]], "relaxed_in": "r²SCAN+rVV10", "before_relaxation": {"source": "a calculated one from the Alexandria database", "space_group": "P6_3/mmc", "cell": {"a": 4.173, "c": 13.802}, "sites": [["Zr", "4f", "1/3", "2/3", 0.613], ["Bi", "2c", "1/3", "2/3", 0.25], ["Sb", "2a", 0, 0, 0]]}}, "notes_on_the_results": {"notes": ["The formation energy is relative to ω-Zr (lower in r²SCAN+rVV10 than its usual form), rhombohedral Bi and rhombohedral Sb.", "Another structure of this formula, one built by analogy with a form of Zr₂SbP, in space group P6_3/mmc too but with its atoms arranged differently, lies 63 meV per atom above the crystal.", "No lower state came from starting with parallel spins."], "on_the_method": {"known_error": "On compounds with a large volume per atom in our tests, it missed measured formation enthalpies by 0.06 eV per atom and volumes by 1.7% on average. Its competing phases and elements may have used any of our builds. Put on one zero, their energies agreed within 0.13 meV per atom in nine of ten, but about one magnetic run in fifty ended in another state."}}, "run_times": {"relaxation_and_ground_state": ["The learned potential PET-MAD, first guess at the structure, which DFT may not use (8 atoms): 12 s on 4 vCPUs (AMD EPYC).", "Our DFT code, r²SCAN+rVV10 single point, 5 runs (8 atoms): from 7 s (72 k-points, spin-polarised) to 16 s (576 k-points) on 4 vCPUs (AMD EPYC), summing to 51 s.", "Our DFT code, r²SCAN+rVV10 relaxation (8 atoms, 243 k-points, 5 steps): 6 s on 16 vCPUs (AMD EPYC).", "Our DFT code, r²SCAN+rVV10 single point with band energies (8 atoms, 300 k-points, bands at 108 k-points): 7 s on 16 vCPUs (AMD EPYC).", "Our DFT code, r²SCAN+rVV10 single point with density of states (8 atoms, 147 k-points, 1,176-point k-mesh for the density of states): 8 s on 16 vCPUs (AMD EPYC).", "Our DFT code, r²SCAN+rVV10+SOC single point with density of states (8 atoms, 147 k-points, 1,176-point k-mesh for the density of states): 18 s on 16 vCPUs (AMD EPYC).", "Together these used 15 vCPU-minutes."]}}